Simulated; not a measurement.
{"subject": "Segregation of Si to the coincidence interface of Ru(0001) with TiN(001)", "series": ["Guests at the coincidence interface of Ru(0001) with TiN(001), in which the guest changes", "Si at the interfaces of Ru (hcp), in which the other material or the faces that meet changes"], "method": "Plane-wave PAW r²SCAN, at a cutoff of 510 eV, with no spin–orbit coupling, zero-point energy or entropy. The periodic cell has 184 sites and one guest for every 1.01 nm² of the interface, 9.8 Å from its images. Its size is fixed, and its second interface, whose atoms are held, is 12.9 Å away across the Ru. The learned potential PET-MAD proposed forms at the interface from 112 starts. r²SCAN relaxed 8 of those forms, mostly the likeliest to be lowest. The perfect crystal, in a cell of 96 sites, was searched likewise. The starts had the guest both on sites and in holes, and an atom that it replaces goes to the perfect crystal. A guest beside a vacancy wasn't tried, and a large one may lie lower there. Nor was it tried on the sites of the TiN or inside that, where it may lie lower. Relaxations ran to 0.015 eV/Å, looser than the program's default, on 4 k-points with a Gaussian smearing of 0.25 eV. Each energy is a single point on 26 k-points, at a smearing of 0.15 eV, with a search for lower electronic states, extrapolated to no smearing. In those the program solves a few k-points and interpolates to the rest, which isn't its default, and the search's trials take a coarser mesh. The other cells' meshes are about as dense. The other methods are such single points on r²SCAN's lowest structures, scaled to their own volume of Ru: PBEsol (480 eV, lengths × 0.9954) and RPBE (480 eV, lengths × 1.0116). Neighbours are an element's atoms up to 1.25 times as far as its nearest. A segregation energy is a form's energy less that of the guest's lowest form in the perfect crystal, so a negative one means that the interface binds it. Whether the guest would dissolve or precipitate isn't tested.", "known_errors": "In our tests on 6 cases at interfaces, twice the area moved the lowest segregation energy by 0.04 eV on average (8% of the mean size, and at most 0.11 eV), and the change in the work of separation by 0.07 eV on average (8% of the mean size, and at most 0.18 eV). Harder searches on other potentials found a form over 0.05 eV lower, in the bulk or at the interface, in none of 20 random cases, and on the faces in 4 of 20. None of those tests had a compound wire or SiO2. ", "lab_check": "Too few measurements could be compared to pass or fail our segregation energies at interfaces. Against the only one, a loosely measured enthalpy at Al's interface with Al₂O₃, r²SCAN bound the guest too weakly, by 57% of the measured size.", "clean_interface": {"method": "r²SCAN", "surface_cells_of_wire_and_partner": [16, 11], "angle_between_their_shortest_lattice_vectors_deg": 4.3, "wire_strain_percent": 0, "partner_principal_strains_percent": [3.1, -0.2], "wire_thickness_A": 12.9, "partner_thickness_A": 8.6, "wire_atoms_in_a_full_layer": 16, "wire_atoms_added_at_the_interface": 0, "wires_outer_layers": [{"atoms": 16, "spacing_from_the_partners_first_layer_A": 2.24}], "pairs_across_the_interface": {"Ru-N": {"shortest_A": 2.16, "within_2.6_A": {"pairs_per_nm2": 9.9, "mean_A": 2.26}}, "Ru-Ti": {"shortest_A": 2.44, "within_3.67_A": {"pairs_per_nm2": 48.4, "mean_A": 3.01}}}, "work_of_separation_J_m2": 2.11, "work_of_parting_one_layer_within_the_wire_J_m2": 4.99, "found_by": "learned potentials' searches over translations and the number of the wire's atoms, with the lowest forms relaxed in r²SCAN. The orientation and termination were chosen, and the interface was kept sharp."}, "in_the_perfect_crystal": [{"form": "in place of Ru", "r²SCAN": {"site_without_the_guest": {"neighbours": "12 Ru at a mean 2.67 Å", "Voronoi_volume_A3": 13.5}, "guest_to_neighbours_A": {"Ru": [2.64, 2.64, 2.64, 2.64, 2.64, 2.64, 2.71, 2.71, 2.71, 2.71, 2.71, 2.71]}, "guest_Voronoi_volume_A3": 13.5, "largest_move_of_the_host_A": 0.02, "guest_Bader_charge_e": 0.35}}], "at_the_interface": [{"form": "in place of Ru, 1.4 Å from the plane", "such_places_per_nm2": 0.99, "r²SCAN": {"site_without_the_guest": {"neighbours": "1 Ti at a mean 2.44 Å, 9 Ru at a mean 2.61 Å and 4 N at a mean 3.31 Å", "Voronoi_volume_A3": 13.2}, "guest_to_neighbours_A": {"Ru": [2.38, 2.41, 2.42, 2.49, 2.6, 2.66, 2.68, 2.73, 2.79], "Ti": [2.62]}, "guest_Voronoi_volume_A3": 13.0, "largest_move_of_the_host_A": 0.21, "guest_Bader_charge_e": 0.29, "segregation_energy_eV": -1.22}}, {"form": "in place of Ru, 1.4 Å from the plane", "such_places_per_nm2": 0.99, "r²SCAN": {"site_without_the_guest": {"neighbours": "1 Ti at a mean 2.45 Å, 9 Ru at a mean 2.61 Å and 4 N at a mean 3.31 Å", "Voronoi_volume_A3": 13.2}, "guest_to_neighbours_A": {"Ru": [2.4, 2.4, 2.42, 2.57, 2.62, 2.64, 2.68, 2.74, 2.76], "Ti": [2.62]}, "guest_Voronoi_volume_A3": 13.1, "largest_move_of_the_host_A": 0.14, "guest_Bader_charge_e": 0.26, "segregation_energy_eV": -1.12}}, {"form": "in place of Ru, 1.3 Å from the plane", "such_places_per_nm2": 0.99, "r²SCAN": {"site_without_the_guest": {"neighbours": "9 Ru at a mean 2.63 Å, 1 Ti at a mean 2.51 Å and 3 N at a mean 3.18 Å", "Voronoi_volume_A3": 13.4}, "guest_to_neighbours_A": {"Ru": [2.36, 2.42, 2.44, 2.48, 2.6, 2.65, 2.68, 2.73, 2.85], "Ti": [2.67], "N": [3.19, 3.36, 3.52, 3.7]}, "guest_Voronoi_volume_A3": 13.1, "largest_move_of_the_host_A": 0.35, "guest_Bader_charge_e": 0.36, "segregation_energy_eV": -1.07}}, {"form": "in place of Ru, 1.1 Å from the plane", "such_places_per_nm2": 0.99, "r²SCAN": {"site_without_the_guest": {"neighbours": "9 Ru at a mean 2.69 Å, 2 N at a mean 2.80 Å and 2 Ti at a mean 2.73 Å", "Voronoi_volume_A3": 13.6}, "guest_to_neighbours_A": {"Ru": [2.43, 2.44, 2.49, 2.51, 2.57, 2.72, 2.78, 2.93, 3.02], "Ti": [2.87, 2.88], "N": [2.96, 3.16]}, "guest_Voronoi_volume_A3": 13.6, "largest_move_of_the_host_A": 0.24, "guest_Bader_charge_e": 0.32, "segregation_energy_eV": -0.95}}, {"form": "in place of Ru, 1.3 Å from the plane", "such_places_per_nm2": 0.99, "r²SCAN": {"site_without_the_guest": {"neighbours": "1 Ti at a mean 2.52 Å, 9 Ru at a mean 2.63 Å and 3 N at a mean 3.14 Å", "Voronoi_volume_A3": 13.4}, "guest_to_neighbours_A": {"Ru": [2.38, 2.41, 2.46, 2.48, 2.52, 2.66, 2.7, 2.78, 2.83], "Ti": [2.67], "N": [3.15, 3.34, 3.54, 3.73]}, "guest_Voronoi_volume_A3": 13.0, "largest_move_of_the_host_A": 0.42, "guest_Bader_charge_e": 0.38, "segregation_energy_eV": -0.94}}, {"form": "in place of Ru, 1.1 Å from the plane", "such_places_per_nm2": 0.99, "r²SCAN": {"site_without_the_guest": {"neighbours": "9 Ru at a mean 2.69 Å, 2 N at a mean 2.80 Å and 2 Ti at a mean 2.72 Å", "Voronoi_volume_A3": 13.6}, "guest_to_neighbours_A": {"Ru": [2.44, 2.45, 2.48, 2.53, 2.6, 2.72, 2.79, 2.94, 2.96], "Ti": [2.82, 2.91], "N": [2.97, 3.15]}, "guest_Voronoi_volume_A3": 13.7, "largest_move_of_the_host_A": 0.17, "guest_Bader_charge_e": 0.28, "segregation_energy_eV": -0.89}}, {"form": "in place of Ru, 3.4 Å from the plane (the tightest site)", "such_places_per_nm2": 0.99, "r²SCAN": {"site_without_the_guest": {"neighbours": "12 Ru at a mean 2.65 Å", "Voronoi_volume_A3": 13.1}, "guest_to_neighbours_A": {"Ru": [2.45, 2.49, 2.5, 2.54, 2.57, 2.6, 2.63, 2.72, 2.73, 2.85, 2.87, 2.88]}, "guest_Voronoi_volume_A3": 13.0, "largest_move_of_the_host_A": 0.13, "guest_Bader_charge_e": 0.52, "segregation_energy_eV": -0.59}}, {"form": "in place of Ru, 3.2 Å from the plane (the roomiest site)", "such_places_per_nm2": 0.99, "r²SCAN": {"site_without_the_guest": {"neighbours": "12 Ru at a mean 2.69 Å", "Voronoi_volume_A3": 13.9}, "guest_to_neighbours_A": {"Ru": [2.56, 2.64, 2.66, 2.67, 2.71, 2.72, 2.73, 2.74, 2.75, 2.75, 2.76, 2.79]}, "guest_Voronoi_volume_A3": 14.0, "largest_move_of_the_host_A": 0.06, "guest_Bader_charge_e": 0.33, "segregation_energy_eV": -0.32}}], "lowest_form": {"segregation_energy_eV": {"r²SCAN": -1.22, "PBEsol": -1.26, "RPBE": -1.17}, "agreement": "The methods agree on the sign. In r²SCAN, PBEsol and RPBE the interface binds the guest. They span 0.09 eV, or 7% of the largest."}, "cohesion": {"method": "The cell is parted between its two materials by 13 Å of vacuum, with a dipole correction, and relaxed. The change in the work of separation is the guest's energy on the faces less that in its lowest form at the interface (Rice and Wang's measure), so a positive one strengthens it and a negative one embrittles it. This is ideal brittle parting, with no plasticity, and it matters only as far as the guest gathers there. r²SCAN relaxed 2 of the potential's forms on the faces. The two materials stay joined at the cell's second interface.", "lab_check": "This sort missed its lab check, of the sign of a guest's effect on adhesion. With the guest in the lowest form that counted on either face, r²SCAN (in some cases r²SCAN+rVV10) had the right sign in 12 of 13 cases where it lowers a measured adhesion, and in 6 of 11 where it raises one (3 of 11 before we found values on oxides' faces unsound, and stopped counting them). With the guest kept on the wire's face those were 9 of 13 and 9 of 11. Most of the measurements are loose, and a bare face can be far more reactive than a real one.", "with_the_guest_on_the_face_of_the_wire": {"form": "in place of Ru, in the outermost plane of the face of Ru", "r²SCAN": {"site_without_the_guest": {"neighbours": "9 Ru at a mean 2.66 Å"}, "guest_to_neighbours_A": {"Ru": [2.58, 2.58, 2.59, 2.7, 2.71, 2.72, 2.72, 2.72, 2.72]}, "largest_move_of_the_host_A": 0.05, "guest_Bader_charge_e": 0.17, "change_in_work_function_eV": -0.03, "segregation_energy_eV": -1.24}, "change_in_work_of_separation_eV_per_guest": {"r²SCAN": -0.02, "PBEsol": 0.01, "RPBE": 0.05}, "at_this_coverage": {"r²SCAN": {"J_m2": 0.0, "percent_of_the_clean_work": -0.1}}, "agreement": "In r²SCAN, PBEsol and RPBE the value is within 0.05 eV of zero."}, "with_the_guest_on_the_face_of_the_other_material": {"form": "added, 1.6 Å beyond the outermost plane of the face of TiN", "r²SCAN": {"guest_to_neighbours_A": {"N": [1.78]}, "largest_move_of_the_host_A": 0.13, "guest_Bader_charge_e": 0.15, "change_in_work_function_eV": 0.74, "segregation_energy_eV": 1.15}, "change_in_work_of_separation_eV_per_guest": {"r²SCAN": 2.37, "PBEsol": 2.55, "RPBE": 2.35}, "at_this_coverage": {"r²SCAN": {"J_m2": 0.37, "percent_of_the_clean_work": 17.8}}, "agreement": "The methods agree on the sign. In r²SCAN, PBEsol and RPBE it raises the work of this parting, which isn't the easiest. They span 0.20 eV, or 8% of the largest."}}, "structure": {"about": "The lowest form at the interface, relaxed in r²SCAN, in Å, from the guest outwards. The interface is normal to z.", "cell": [[-2.704, 9.368, 0.0], [-10.817, 0.0, 0.0], [-0.429, -0.502, 21.452]], "atoms": "Si 0.00 0.00 0.00; Ru -1.38 -0.81 -1.77; Ru 0.02 1.57 -1.84; Ru 1.40 -0.80 -1.81; Ru 2.41 -0.07 0.61; Ru -1.19 -2.25 0.56; Ti -0.15 0.10 2.61; Ru 1.22 2.32 0.46; Ru -2.61 0.10 0.60; Ru -1.32 2.38 0.23; Ru 1.40 -2.41 0.17; N 2.00 -0.31 2.69; N -0.53 -2.05 2.66; N 0.28 2.24 2.63; Ru 2.69 1.53 -1.60; N -2.24 0.47 2.69; Ru -2.72 1.57 -1.68; Ru -0.01 -3.14 -1.77; Ru 0.02 -0.02 -3.87; Ti 1.67 -2.51 2.63; Ti 2.36 1.78 2.71; Ti -2.62 -1.64 2.72; Ti -1.91 2.72 2.65; Ru -2.67 -3.10 -1.62; Ru -4.02 -0.76 -1.65; Ru 4.05 -0.79 -1.64; Ru 1.38 3.88 -1.67; Ru -1.34 3.88 -1.81; Ru 2.76 -3.13 -1.79; Ru -3.97 -2.25 0.43; Ru 4.06 2.13 0.59; Ru -2.71 0.01 -3.81; Ru 0.11 -4.67 0.39; Ru -1.34 -2.36 -3.83; N -0.13 0.09 4.71; Ru 2.74 0.01 -3.84; Ru -1.35 2.33 -3.88; Ru 1.40 2.34 -3.86; Ru -4.03 2.45 0.61; Ru 1.37 -2.37 -3.89; Ru 4.05 -2.43 0.59; Ti 4.08 -0.71 2.67; Ti -0.91 -4.14 2.69; Ti 0.66 4.29 2.65; Ti 1.96 -0.35 4.76; Ti -4.30 0.90 2.73; Ti -0.50 -2.02 4.75; Ti 0.23 2.21 4.75; Ru -2.64 -4.51 0.58; Ru -5.26 -0.01 0.45; Ti -2.22 0.51 4.78; Ru 2.71 4.52 0.60; N 4.41 1.43 2.69; Ru 2.66 -4.66 0.26; N 3.72 -2.83 2.68; N 1.20 -4.60 2.64; N -2.94 -3.80 2.70; N -4.67 -1.18 2.71; N 2.71 4.01 2.71; N 1.59 -2.46 4.73; N 2.33 1.80 4.78; N -3.95 3.00 2.71; N -2.59 -1.62 4.80; N -1.85 2.64 4.75; Ru 4.08 3.87 -1.56; Ru -5.40 1.55 -1.58; Ru -4.06 3.93 -1.61; Ru 4.06 2.33 -3.77; Ru -4.06 2.34 -3.77; Ru -4.05 -2.35 -3.79; Ru 4.10 -2.34 -3.80; Ru 0.04 4.67 -3.87; Ru -1.33 -0.79 -5.97; Ru 1.38 -0.79 -5.99; Ru 0.03 1.55 -6.01; N 4.06 -0.75 4.78; N -0.87 -4.17 4.78; N 0.60 4.36 4.75; Ru 5.44 -3.16 -1.62; N -4.31 0.94 4.81; Ru 2.73 4.67 -3.78; Ru 5.41 0.00 -3.78; Ru -2.70 4.67 -3.83; Ti 4.42 1.41 4.81; Ti 3.69 -2.88 4.77; Ru -2.69 1.55 -5.94; Ti 1.22 -4.58 4.76; Ru 2.71 1.55 -5.98; Ru 0.02 -3.15 -5.98; Ti 2.70 3.96 4.79; Ti -2.96 -3.77 4.81; Ti -4.68 -1.18 4.82; Ti -0.13 0.13 6.84; Ti -3.95 3.05 4.80; N 1.96 -0.34 6.87; Ti 5.77 -3.26 2.70; N -0.50 -2.02 6.87; Ru -2.69 -3.13 -5.90; Ru -4.05 -0.78 -5.91; N 0.23 2.23 6.86; N -2.22 0.53 6.89; Ru 4.05 -0.80 -5.98; Ru -1.32 3.89 -6.01; Ru 1.37 3.89 -6.00; Ru 2.73 -3.14 -5.99; Ti 1.59 -2.46 6.84; Ti 2.33 1.77 6.88; Ti -6.05 3.50 2.70; Ti -2.60 -1.63 6.92; Ti -1.85 2.69 6.87; Ti 4.04 -0.76 6.90; Ru -5.41 4.67 -3.77; Ti -0.87 -4.15 6.89; Ti 0.61 4.32 6.86; Ru 0.02 -0.04 -8.14; Ru -4.04 3.90 -5.91; Ru -5.41 1.55 -5.90; Ru 4.05 3.88 -5.93; Ti -4.31 0.93 6.91; N 5.78 -3.30 4.80; N 3.68 -2.89 6.88; N 4.42 1.37 6.92; N 1.22 -4.58 6.87; N 2.70 3.92 6.90; N -2.96 -3.73 6.94; Ru -2.66 0.00 -8.02; N -4.67 -1.18 6.94; N -6.03 3.50 4.80; Ru -1.31 -2.35 -8.05; N -3.95 3.08 6.92; Ru 1.36 -2.38 -8.13; Ru -1.32 2.30 -8.17; Ru 2.72 0.01 -8.15; Ru 5.40 -3.16 -5.95; Ru 1.37 2.36 -8.21; N -0.14 0.16 8.97; Ti -0.45 -1.99 8.95; Ti 1.96 -0.38 8.97; Ti 0.24 2.22 8.95; Ru -4.04 2.34 -7.98; Ti -2.17 0.50 8.98; Ru -4.07 -2.36 -7.97; Ru 4.05 2.33 -8.11; Ru 4.08 -2.35 -8.13; N 1.59 -2.45 8.93; N 2.31 1.72 8.96; Ru 0.02 4.67 -8.18; N -2.53 -1.58 9.01; N -1.84 2.73 8.96; Ti 5.77 -3.29 6.93; Ru 5.40 -0.01 -8.01; Ru -2.66 4.66 -8.10; Ru 2.73 4.67 -8.14; Ti -6.03 3.51 6.91; N 4.01 -0.81 8.99; N -0.84 -4.11 8.98; N 0.61 4.29 8.97; N -4.28 0.95 9.04; Ti 1.22 -4.53 8.94; Ti 3.63 -2.92 8.98; Ti 4.35 1.44 9.02; Ti 2.65 3.96 8.98; Ti -2.89 -3.79 9.08; Ti -3.88 3.01 9.03; Ti -4.76 -1.13 9.07; Ru 1.32 -0.87 -10.20; Ru 0.00 1.41 -10.34; Ru -1.44 -0.86 -10.34; Ru -2.78 1.51 -10.17; Ru -5.41 4.68 -7.96; Ru -4.03 -0.81 -9.96; Ru -2.71 -3.13 -9.95; Ru 2.72 1.69 -10.38; Ru -0.03 -3.20 -10.38; Ru 2.65 -3.13 -10.20; Ru -1.36 3.79 -10.37; Ru 4.11 -0.71 -10.36; Ru 1.34 4.03 -10.34; N 5.71 -3.34 9.02; N -6.08 3.48 9.04; Ru -5.34 1.54 -10.05; Ru -4.07 3.88 -10.01; Ru 4.22 3.91 -10.23; Ru 5.54 -3.09 -10.32"}, "run_times": ["relaxations with the learned potential PET-MAD, which propose the guest's sites, 3 runs (96 to 184 atoms): 144 to 987 s each on 16 vCPUs (AMD EPYC).", "r²SCAN relaxation, 3 runs (96 to 97 atoms): 80 to 373 s each on 8 vCPUs (AMD EPYC).", "r²SCAN single point, with a search for lower electronic states, in the DFT code, 2 runs (96 atoms): 664 to 1,075 s each on 8 vCPUs (AMD EPYC, Intel Xeon).", "PBEsol stresses of the perfect crystal, for its lattice, in the DFT code (2 atoms): 13 s on 16 vCPUs (AMD EPYC).", "PBEsol single point, with a search for lower electronic states, in the DFT code, 2 runs (96 atoms): 349 to 578 s each on 8 vCPUs (AMD EPYC).", "RPBE stresses of the perfect crystal, for its lattice, in the DFT code (2 atoms): 13 s on 16 vCPUs (AMD EPYC).", "RPBE single point, with a search for lower electronic states, in the DFT code, 2 runs (96 atoms): 588 to 699 s each on 8 vCPUs (AMD EPYC, Intel Xeon).", "r²SCAN relaxation, 13 runs (184 to 185 atoms): 248 to 1,019 s each on 16 vCPUs (AMD EPYC, AMD EPYC 9755, Intel Xeon).", "r²SCAN single point, with a search for lower electronic states, in the DFT code, 9 runs (184 atoms): 1,370 to 4,856 s each on 16 vCPUs (AMD EPYC, Intel Xeon).", "PBEsol single point, with a search for lower electronic states, in the DFT code (184 atoms): 774 s on 16 vCPUs (Intel Xeon).", "PBEsol single point, with a search for lower electronic states, in the DFT code, 2 runs (184 atoms): 29 to 40 s each on one H200.", "RPBE single point, with a search for lower electronic states, in the DFT code (184 atoms): 730 s on 16 vCPUs (Intel Xeon).", "RPBE single point, with a search for lower electronic states, in the DFT code, 2 runs (184 atoms): 37 to 39 s each on one H200.", "r²SCAN relaxation (184 atoms): 20 s on one H200.", "r²SCAN single point, with a search for lower electronic states, in the DFT code (184 atoms): 73 s on one H200.", "r²SCAN single point, with a search for lower electronic states, in the DFT code, 2 runs (184 to 185 atoms): 78 s each on one H100.", "PBEsol single point, with a search for lower electronic states, in the DFT code, 2 runs (184 to 185 atoms): 41 s each on one H100.", "RPBE single point, with a search for lower electronic states, in the DFT code, 2 runs (184 to 185 atoms): 43 to 46 s each on one H100."]}